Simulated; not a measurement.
{"formula": "SrZrO3", "space_group": "Pnma", "property": "a U for most anions' p and metals' d shells, and the gap", "method": {"name": "ACBN0, starting from the crystal as relaxed in r²SCAN", "program": "Octopus 16.4; Quantum ESPRESSO 7.5", "run_in": "PBEsol+U by ACBN0", "as_run": ["Octopus calculated a U, less its J, for each shell below, from its own orbitals and occupations by ACBN0, self-consistently in PBEsol, without spin or spin–orbit coupling and with no atom moved."], "by_quantity": ["band gap: PBEsol with ACBN0's U's"], "in_general": "ACBN0 gives most anions' p shells and most metals' filled or filling d shells a U, from their Hartree–Fock energy, self-consistently in PBEsol without spin–orbit coupling. Its orbitals aren't orthogonalised, which can change gaps by 1 eV. A magnet starts from its ground state's order, and its orbitals' states aren't searched. On 67 crystals, four magnetic, our tests missed measured gaps by 0.5 eV on average, and by up to 2.4. Octopus calculates the U's and the bands, and Quantum ESPRESSO checks the gap with the same U's. Our own scripts read the gaps from them."}, "notes": ["Octopus calculated a U, less its J, for each shell below, from its own orbitals and occupations by ACBN0, self-consistently in PBEsol, without spin or spin–orbit coupling and with no atom moved.", "The band edges were sought on the k-mesh, and at the ground state's own edges and nearest valleys."], "structure": {"cell": {"a": 5.839, "b": 8.209, "c": 5.794}, "sites": [["Sr", "4c", 0.0303, 0.25, 0.4933], ["Zr", "4a", 0, 0, 0], ["O", "4c", 0.4814, 0.25, 0.5744], ["O", "8d", 0.2147, 0.5393, 0.7145]], "relaxed_in": "r²SCAN", "starting_structure": "a measured one from the Crystallography Open Database"}, "values": {"band_gap_by_ACBN0_in_eV": 5.59, "mean_U_of_the_most_electronegative_anion's_p_shell_by_ACBN0_in_eV": 8.3}, "notes_on_the_results": {"notes": ["Hubbard U: Zr 4d 0.44, O1 2p 8.24 and O2 2p 8.26 eV. No other shell gets one. A state counts towards a U by its share on that shell, so the U is smaller, often by half, where the shell's band mixes with another.", "Band gap: those U's give 5.59 eV (Quantum ESPRESSO, which checks it, gives 5.68 eV). It is indirect, and the least direct one is 5.60 eV. In plain PBEsol, on the same structure, the gap is 3.61 eV."]}, "run_times": {"this_calculation": ["Octopus, PBEsol ACBN0 self-consistent DFT+U ground state with a second run without U (20 atoms, 32 k-points, 34×34×48 real-space grid): 29 min on 16 vCPUs (AMD EPYC)."]}}